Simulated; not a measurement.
{"formula": "RbPdH", "space_group": "Cmcm", "property": "band gap", "method": {"name": "HSE06, without phonons or spin–orbit coupling, but for the values that name the coupling", "program": "dft", "known_error": "In our tests on nine compounds of Pd, Pt or Ir without moments, none an oxide, fluoride or chloride, HSE06 missed the measured gap by 0.3 eV on average, either way."}, "notes": ["HSE06's band edges were sought on its k-mesh, at points where the ground state's bands lie at or near their edges, and where its own levels pointed to a narrower gap. So a place that symmetry doesn't fix is usually taken from those bands, and is only rough.", "Coordinates of k are in the reciprocal axes of the conventional cell."], "structure": {"cell": {"a": 5.764, "b": 9.225, "c": 5.48}, "sites": [["Rb", "4c", 0, 0.3293, 0.25], ["Pd", "4a", 0, 0, 0], ["H", "4c", 0, 0.8851, 0.25]], "relaxed_in": "r²SCAN", "starting_structure": "a guess, made by putting other elements into another crystal's structure, and relaxing or resizing it with learned potentials"}, "values": {"band_gap_eV": 1.79, "gap_type": "indirect", "valence_top_at": "near k = (0.6, 0.2, 0.2)", "conduction_bottom_at": "zone-boundary point k = (0.5, 0.5, 0)", "least_direct_gap_eV": 1.85, "least_direct_gap_at": "zone-boundary point k = (0.5, 0.5, 0)", "band_gap_with_spin_orbit_eV": 1.74}, "ground_state": {"method": "r²SCAN", "program": "dft", "energy_above_hull_meV_per_atom": 0, "band_gap_eV": 1.07, "magnetic_order": "none"}, "notes_on_the_results": {"notes": ["The gap with spin–orbit coupling is HSE06's, less the 0.05 eV that the coupling takes from the gap in r²SCAN on this structure."]}, "run_times": {"this_property": ["HSE06 single point with band energies (6 atoms, 5×5×5 k-mesh, bands at 3 k-points): 10 s on 16 vCPUs (AMD EPYC).", "r²SCAN+SOC single point with band energies (6 atoms, 72 k-points, with a search for the band edges over many further k-points): 6 s on 16 vCPUs (AMD EPYC).", "Together these used 4.3 vCPU-minutes.", "Of these, the runs added for a study of the band edges with spin–orbit coupling (methods run: r²SCAN+SOC) used 96 vCPU-seconds.", "A calculation may also rest on runs that weren't added for it."]}}